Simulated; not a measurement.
{"formula": "Ta4ZnC3", "space_group": "P6_3/mmc", "property": "orbital make-up of the electronic states", "method": {"name": "r²SCAN, with Löwdin's projections of the states", "program": "our DFT code", "known_error": "In our tests on 61 crystals, our DFT code and VASP agreed within 0.05 eV on a centre and 1 point on a share nine times in ten, but another choice of orbitals often changes a share by 10 to 60% of itself, and typically moves a centre by 0.1 eV, or by 0.3 for an early metal's d and 0.7 for a metal's p."}, "notes": ["Our DFT code projects the states on free atoms' orbitals, made orthogonal by Löwdin's method, and our own script averages over energy, so counts and shares are approximate.", "A shell's centre is the mean energy of the middle 80% of its filled states, over all its element's atoms, and its marks are the means around their 10% and 90% points. Its count includes its share of the bonds, so a formally empty shell has one too.", "In our tests against measurement (in arXiv:1505.05245 and arXiv:2007.11150), r²SCAN put the d states of Zn and Cd 1.6 to 3.2 eV too high.", "Energies are from the Fermi level, and states are counted down to −17 eV. A shell may have gaps between its marks, so its centre is a mean and needn't be a level. Weight in a distant band can pull a mark far out, and the centre too.", "Densities of states are of both spins, and are converged to about 5%, except beside narrow peaks and in dips. Those at the Fermi level are averaged over about 0.1 eV, so beside a steep edge they take in its tail.", "The rest of the states lies in shells that aren't named, such as most elements' outer s, or in no orbital, as between the atoms. Most metals' empty p shells aren't projected on, so their neighbours' counts and shares take in part of that weight.", "These states are calculated without spin–orbit coupling, which would split Ta 5d."], "values": {"filled_shells": {"Ta 5d": {"electrons_per_atom": 3.9, "centre_eV": -3.87, "lower_mark_eV": null, "upper_mark_eV": -0.6}, "Zn 3d": {"electrons_per_atom": 9.9, "centre_eV": -6.68, "lower_mark_eV": -6.9, "upper_mark_eV": -6.3}, "C 2p": {"electrons_per_atom": 3.4, "centre_eV": -4.91, "lower_mark_eV": -7.0, "upper_mark_eV": -2.3}}, "states_at_the_fermi_level_per_eV_per_atom": 0.078, "mean_states_per_eV_per_atom_in_ranges_from_the_fermi_level": {"−1.5 to 0 eV": 0.43, "−0.3 to 0 eV": 0.34, "0 to 0.3 eV": 0.1, "0 to 1.5 eV": 0.29}, "shares_at_the_fermi_level_percent": {"Ta 5d": 83, "C 2p": 7, "Zn 3d": 1, "the rest": 9}, "states_at_the_fermi_level_per_eV_per_atom_of_its_element": {"Ta 5d": 0.13, "Zn 3d": 0.005, "C 2p": 0.015}}, "structure": {"cell": {"a": 3.125, "c": 23.949}, "sites": [["Ta", "4e", 0, 0, 0.1591], ["Ta", "4f", "1/3", "2/3", 0.0559], ["Zn", "2c", "1/3", "2/3", 0.25], ["C", "2a", 0, 0, 0], ["C", "4f", "1/3", "2/3", 0.6096]], "relaxed_in": "r²SCAN", "starting_structure": "a calculated one from the Open Quantum Materials Database"}, "ground_state": {"method": "r²SCAN", "program": "our DFT code", "energy_above_hull_meV_per_atom": 21, "magnetic_order": "none"}, "notes_on_the_results": {"notes": ["Part of Ta 5d lies far down, among the s bands, which pull its lower mark down to −9.6 eV, so that isn't given as a value.", "Within 1.5 eV of the Fermi level the density of states, per eV and atom and averaged over about 0.1 eV, is highest (0.74) at +1.45 eV. Within 1.5 eV of the Fermi level it is lowest (0.060) at +0.05 eV."]}, "run_times": {"this_property": ["Our DFT code, r²SCAN single point with density of states (16 atoms, 507 k-points, 1,728-point k-mesh for the density of states): 21 s on 16 vCPUs (AMD EPYC)."]}}